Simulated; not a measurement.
{"material": "an amorphous solid of 59.2% SiO₂, 40.8% CaO by moles", "nominal_atomic_percent": {"Ca": 15.74, "O": 61.42, "Si": 22.84}, "how_its_cells_were_made": "The learned potential PET-MAD-S 1.6 cooled 6 melts of about 101 atoms (starting temperature 3500 to 4100 K) at 78 to 89 K/ps, with its pressure corrected to DFT's, to 45% of their starting temperature, and then to 300 K in a few ps. VASP, in r²SCAN+rVV10 without spin, then relaxed each glass's atoms and volume at 0 K. Springs kept the hot anions from pairing. So fast a quench leaves more disorder than a real glass has, and the composition may really crystallise or unmix.", "cells": 6, "density": {"method": "The volume that VASP's r²SCAN+rVV10 gave after the learned potential's quench.", "known_error": "It was 4% from the measured density (root mean square) in 45 oxide glasses and dense films.", "g_per_cm3": 2.69}, "thermal_conductivity": {"method": "Calculated by the harmonic theory of Allen and Feldman, in r²SCAN+rVV10 without spin, by our plane-wave PAW DFT code. That relaxed each cell's atoms again at its volume, to 0.003 eV/Å, and found its force constants by perturbation theory, at 500 eV and Γ. They were interpolated to 4×4×4 wavevectors, with the long-ranged forces of the Born charges. A mode's diffusivity sums its couplings to the others by the heat flux, and we gave that sum's delta function a Gaussian's standard deviation of 1.3 meV, which is four spacings of the lower half of the modes. The modes have Bose–Einstein statistics, and the structure is frozen at every temperature. Anharmonicity, the long free paths of sound waves, any electrons' heat and a film's interfaces are left out.", "known_error": "It usually reads low, and it failed its check on films. For about 55 bulk oxide glasses at room temperature, it gave a median 0.8 of the measured value, and 0.65 to 1.1 for eight in ten. About a quarter of those were measured as diffusivities, which we multiplied by our own heat capacities. For 19 oxide and nitride films the median was 0.8 too, but that range was 0.5 to 1.6, and it predicted the changes between one laboratory's films no better than assuming none. In–Zn and In–Ga–Zn oxides read 0.45 to 0.75, and no oxide of Hf or Zr could be checked. Other temperatures are nearly unchecked, and the cold values can be much lower still, as Si₃N₄'s was at 100 K.", "numerical_tests": "In tests on three to fourteen oxide cells each, other k-points, a higher cutoff or HSE06 moved the value at 300 K by under 2%. Twice the atoms moved Al₂O₃'s by 2%, and SiO₂'s by −1 ± 8%. VASP's force constants, with our own sum, agreed within 3% in two cells.", "cautions": ["Some of these results are doubtful; see the notes after them."], "at_300_k_w_per_m_k": 0.836, "its_standard_error_over_the_cells": 0.02, "by_cell_at_300_k_w_per_m_k": {"1": 0.844, "2": 0.795, "3": 0.857, "4": 0.896, "5": 0.826, "6": 0.797}, "thermal_diffusivity_at_300_k_mm2_per_s": 0.423, "by_temperature_w_per_m_k": {"100 K": 0.463, "150 K": 0.619, "200 K": 0.719, "250 K": 0.787, "300 K": 0.836, "400 K": 0.901, "500 K": 0.942, "600 K": 0.968}, "notes_on_the_results": {"cautions": ["In cell 6, some interpolated modes away from Γ are imaginary, and are left out."]}}, "minimum_thermal_conductivity": {"method": "Cahill and Pohl's formula, for comparison, with the speeds of sound from Voigt's averages of VASP's r²SCAN+rVV10 elastic constants. For those a learned potential proposed how the ions follow a strain.", "known_error": "For about 75 oxides and nitrides, the value at 300 K was a median 1.0 times the measured one, and 0.7 to 1.6 for eight in ten. Such cells' Young's moduli average about a fifth under the measured ones, so the speeds are probably a tenth low.", "longitudinal_and_transverse_speeds_km_per_s": [5.76, 3.2], "at_300_k_w_per_m_k": 1.0, "at_high_temperature_w_per_m_k": 1.2}, "thermodynamics": {"method": "Our harmonic sums over the same r²SCAN+rVV10 modes of our DFT code, at constant volume.", "known_error": "They weren't checked against measurements. They leave out anharmonicity, expansion, the glass transition and the configurational entropy.", "heat_capacity_j_per_g_k": {"100 K": 0.293, "150 K": 0.445, "200 K": 0.564, "250 K": 0.658, "300 K": 0.733, "400 K": 0.842, "500 K": 0.914, "600 K": 0.962}, "vibrational_entropy_at_300_k_j_per_k_and_mole_of_atoms": 16.9, "zero_point_energy_mev_per_atom": 88.8}, "vibrations": {"method": "Our sums over the same harmonic r²SCAN+rVV10 modes and Allen–Feldman diffusivities of our DFT code, with the cells pooled. A participation ratio is 1 where all atoms share a mode's energy equally.", "known_error": "They weren't checked against measurements. In four cells of various glasses, VASP's wavenumbers agreed within about 5 cm⁻¹ (root mean square). So small a cell describes the lowest band poorly, and overstates a localised mode's participation ratio.", "columns": ["per cent of the modes", "their mean diffusivity in mm²/s", "per cent of the conductivity at 300 K", "their mean participation ratio at Γ", "per cent of the infrared intensity at Γ, by the Born charges of every cell"], "by_wavenumber_per_cm": {"0 to 100": [6.9, 0.843, 20.6, 0.38, 0.6], "100 to 200": [16.0, 0.593, 32.4, 0.4, 3.4], "200 to 300": [15.6, 0.441, 21.8, 0.41, 6.6], "300 to 400": [13.1, 0.289, 10.7, 0.42, 7.1], "400 to 500": [11.8, 0.264, 7.6, 0.41, 12.1], "500 to 600": [6.9, 0.2, 3.0, 0.34, 4.1], "600 to 700": [3.9, 0.131, 0.8, 0.24, 2.6], "700 to 800": [4.6, 0.136, 0.8, 0.2, 4.5], "800 to 900": [2.4, 0.044, 0.1, 0.08, 5.5], "900 to 1000": [7.3, 0.12, 0.7, 0.16, 25.6], "1000 to 1100": [8.4, 0.213, 1.1, 0.2, 21.5], "1100 to 1200": [3.0, 0.226, 0.3, 0.11, 5.9], "1200 to 1300": [0.2, 0.092, 0.0, 0.03, 0.5]}}, "dielectric_response": {"method": "Perturbation theory in r²SCAN+rVV10 by our DFT code, on a shifted 2×2×2 mesh, with the ions' part from the harmonic modes at Γ. One soft mode can dominate that part in a cell, so these are medians over every cell.", "known_error": "These weren't themselves checked against measurements. In 356 oxide cells both constants were a median 2% above those of a method in VASP, whose static constant erred by about 25% against measured oxides. That one was 1.6 to 1.8 times too high for five of nine films with much La or Zr, and only 0.4 to 0.6 of the four highest measured constants, those of Nb₂O₅, SrTa₂O₆, LaLuO₃ and a bismuth borate.", "electronic_dielectric_constant": 2.57, "static_dielectric_constant": 8.02, "mean_born_charges_e": {"Ca": 2.34, "O": -1.75, "Si": 3.09}}, "run_times": ["r²SCAN+rVV10 relaxation, perturbation theory with a field and Allen–Feldman sums in our DFT code, 6 runs (99 to 101 atoms): 451 to 649 s each on 16 vCPUs (AMD EPYC)."]}